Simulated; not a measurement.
{"formula": "Ca3Ga3Al2", "space_group": "Cmcm", "property": "electric field gradients and quadrupole couplings", "method": {"name": "r²SCAN", "program": "dft", "known_error": "In our tests on 74 crystals, 83 quadrupole couplings of various elements lay typically 10% from the measured ones, and within 25% four times in five, though small ones can be far off."}, "notes": ["The gradients are for atoms at rest. Vzz is the tensor's principal value of largest size. A coupling is the size of eQVzz/h, for the isotope's tabulated quadrupole moment Q (Stone, IAEA, INDC(NDS)-0833, 2021). A site's number counts its element's sites in the structure's order."], "caution": "Some of these results are doubtful; see the notes after them.", "structure": {"cell": {"a": 4.449, "b": 10.969, "c": 14.854}, "sites": [["Ca", "4c", 0, 0.1295, 0.25], ["Ca", "8f", 0, 0.4159, 0.1115], ["Ga", "4c", 0, 0.8313, 0.25], ["Ga", "8f", 0, 0.1102, 0.036], ["Al", "8f", 0, 0.2884, 0.5932]], "relaxed_in": "r²SCAN", "starting_structure": "a calculated one from the Alexandria database"}, "values": {"sites": {"Ca1": {"Vzz_1e21_V_per_m2": 0.96, "asymmetry": 0.38, "isotope": "43Ca", "quadrupole_coupling_size_MHz": 0.949, "highest_NQR_line_MHz": 0.2}, "Ca2": {"Vzz_1e21_V_per_m2": 1.78, "asymmetry": 0.21, "isotope": "43Ca", "quadrupole_coupling_size_MHz": 1.76, "highest_NQR_line_MHz": 0.375}, "Ga1": {"Vzz_1e21_V_per_m2": 1.25, "asymmetry": 0.55, "isotope": "69Ga", "quadrupole_coupling_size_MHz": 5.18, "highest_NQR_line_MHz": 2.72}, "Ga2": {"Vzz_1e21_V_per_m2": 3.36, "asymmetry": 0.08, "isotope": "69Ga", "quadrupole_coupling_size_MHz": 13.9, "highest_NQR_line_MHz": 6.96}, "Al": {"Vzz_1e21_V_per_m2": 0.85, "asymmetry": 0.9, "Vzz_axis": "at 84° to its shortest bond (to Ga)", "isotope": "27Al", "quadrupole_coupling_size_MHz": 3.01, "highest_NQR_line_MHz": 0.809}}}, "ground_state": {"method": "r²SCAN", "program": "dft", "energy_above_hull_meV_per_atom": 0, "magnetic_order": "none"}, "notes_on_the_results": {"notes": ["By Löwdin's projections, Al's p orbital along the axis of Vzz holds 0.72 electrons, and the two across it 0.75 each on average. These counts move charge from anions to cations, so they compare only between sites with like neighbours, and to about 0.03 electron. In our tests an imbalance of under 0.2 electron followed the gradient poorly.", "At Ca1, Ca2, Ga1 and Ga2, a coarser mesh of k-points may change the gradient by up to a quarter, or by 0.04 × 10²¹ V/m² where it is small.", "Where the asymmetry is near 1, Vzz's sign and axis say little."]}, "run_times": {"this_property": ["r²SCAN single point with electric field gradients, 2 runs (16 atoms): 11 s (288 k-points) and 20 s (480 k-points) on 16 vCPUs (AMD EPYC).", "r²SCAN single point (16 atoms, 288 k-points): 20 s on 16 vCPUs (AMD EPYC).", "Together these used 14 vCPU-minutes."]}}